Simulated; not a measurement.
{"title": "A matched pair for the selective deposition of Al₂O₃: AlMe₃, with no inhibitor, on Cu(111) and on HfO₂", "precursor": "AlMe₃ [trimethylaluminium]", "series": ["Selective deposition: each precursor, with no inhibitor, on two surfaces. The first is bare Cu(111), and the second is amorphous HfO₂ with 6.7 OH per nm²", "Selective deposition: AlMe₃ [trimethylaluminium], with no inhibitor, on two surfaces. The first is bare Cu(111), and the second is each member in turn"], "method": "Plane-wave PAW DFT, on periodic slabs. Learned potentials quenched any glass and proposed the poses and paths, and r²SCAN+rVV10 refined the lowest, so it gives the structures, bond lengths and charges. The other functionals' energies are single points on those structures, with hybrids only where the slab has a gap. A lower pose or path may exist, and only a few sorts of first reaction were searched.", "known_errors": "Such calculations failed our test of whether they predict a measured selectivity. A kinetic rule, which we fixed beforehand, turned their energies into a call of growth on one surface, on the other, or with no selectivity. It was right for 22 of 50 published cases (44%), where always saying “no selectivity” is right for 25. Of the 25 selective cases it got 6 and had 3 backwards, and it called 9 of the other 25 selective. Where all the functionals agreed it was right for 19 of 38. On 24 further cases it got 11, as does that same guess. This tests the slabs, the energies and that rule together, and says nothing of any one energy's accuracy. The simpler comparisons of rates that are given here weren't tested themselves, and neither they nor the methods' agreement should be read as a forecast of whether or where a film grows. Each surface is one small, ideal patch, which is taken to stay as it is. A rate is that of the most reactive site that was found, however scarce, so a face with few such sites can seem as reactive as one with many. Steps, grain boundaries, dirt, later reactions, the precursor's decomposition in the gas and the growth of nuclei are left out, so a ratio of first steps' rates isn't a film's selectivity. This method's transition states missed our check against measurements: r²SCAN+rVV10 put 18 of 19, mostly of small molecules on silicon and metals, lower against the gas than experiments do, and was off by 0.38 eV on average (76% of their mean size, or 3.7 decades in a rate at 250 °C), and rev-vdW-DF2 by 0.30 eV (59%). A second check judged r²SCAN+rVV10's mean errors by pass marks that we fixed beforehand. Its measurements are mostly of small molecules, and its desorptions mostly of weakly bound ones, near 200 K. The 55 free-energy barriers to desorption from metals were 22% off, mostly too high, which passes, but is no better than guessing one value for all (rev-vdW-DF2 was 30% off, mostly too low, and misses). Without Au and Ag r²SCAN+rVV10's error is 32%, which would miss. The 31 on bare oxides and graphite were 18% off, which passes (rev-vdW-DF2 was 29% off, and misses). The 20 prefactors of desorption were 1.5 decades off, mostly too high, which only just passes, but is no better than guessing one value for all. The 16 free-energy barriers to a first reaction on metals were 26% off, mostly too low, which misses (rev-vdW-DF2 was 26% off, mostly too low, and misses). The 14 free-energy barriers to a layer's decomposition on metals were 51% off, mostly too high, which misses, and is no better than guessing one value for all (rev-vdW-DF2 was 50% off, and misses). The worst was four times too high, in a perfect layer that left its fragments no free site, and 3 more layers gave no value. The 10 chances that a precursor reacts at a collision were 4.2 decades off, too high in 8, which misses, and is no better than guessing one value for all (rev-vdW-DF2 was 4.0 decades off, too high in 8, and misses). About half of those references are our estimates from the dose that saturates a face, whereas the calculation is for its best site. The 12 chances that H₂ or CH₄ reacts at a collision with a metal were 1.6 decades off, too high in 12, which passes (rev-vdW-DF2 was 1.0 decades off, too high in 10, and passes). The 43 full layers' densities were 27% off, which misses. On metals the outcome was right for 42 of 43 molecules that react on heating, and 18 of 27 that leave whole, which misses. Another 5 of its slowest cases hadn't ended. No rate was checked for a precursor of Mo, Ru or Hf, on a native oxide, or for any precursor on a layer.", "definitions": "Energies are electronic ones, in eV, with no zero-point term. A binding energy, a top and a reaction energy count from the surface and the molecule apart, and are negative where they lie lower. A reaction's top is its highest saddle, or what stands in for one, and its products may lie higher still. Its barrier is that top above the whole molecule's bound state, as it's given. No barrier was searched between that state and the gas or a path's start, so the desorption barrier is taken as the binding's size. A reaction's values are those of the site where its path was followed, and its product may lie lower at another. A table of the fastest reaction's rates takes each method's own fastest at each temperature. A star marks what is bound to the surface, and ·H a molecule or ligand that has taken up a hydrogen.", "rates": {"about": "Rates are by transition-state theory, from each named method's energies on r²SCAN+rVV10's structures, with a value for each temperature. The spread is the range of the methods' logarithms. rev-vdW-DF2 and optB88-vdW are close kin, so their agreement shows little. Gases are ideal, with their translation, rigid rotation, symmetry number and spin. Calculated vibrations are r²SCAN+rVV10's harmonic ones, of the whole molecule and of the surface's light atoms that it engages. A small imaginary one counts as real, and any under 50 cm⁻¹ is raised to that. Estimated vibrations come from a rule of ours, which turns a gas's rigid motions into soft vibrations and is fitted to calculated ones, so their prefactors are only typical ones. On 919 calculated states, most of them outside that fit, it misses the free energy's thermal part by 12% on average (about 13-fold in a rate at 280 °C), and by far more with bulky ligands, so it's shifted to match a like calculated state where there is one. Every site is taken to cover 0.2 nm², to match the calculated one, to ignore its neighbours and to trap each molecule that strikes it while it's empty. Desorption follows from that by detailed balance. “At once” marks a constant over kT/h, about 10¹³ s⁻¹, where this theory fails and no spread is given. A reaction's rate is how fast an unreacted site is converted for good, if that were its only reaction. A product can fall back until its by-product leaves, or until a further step uses it up, which is assumed to take a second. Only the time that a site spends unreacted is counted, so a rate can exceed that step's. An H atom that splits off an arriving molecule on a metal is assumed not to return. The rate includes the wait for a molecule, so it can't exceed the collisions, and methods that all reach that limit may still differ on the barrier. Tunnelling, other conformers and a weakly bound molecule's free gliding are left out, so the spread isn't the whole error. These are single steps on an ideal face, and not rates of growth.", "celsius": [150, 250, 350], "pressures_Pa": {"precursor": 10}}, "surfaces": {"Cu(111)": {"is": "bare Cu(111)", "work_function_eV": {"r²SCAN+rVV10": 4.93}}, "HfO₂": {"is": "amorphous HfO₂ with 6.7 OH per nm²", "note": "This is one patch of 1.2 nm² of one glass, whose sites differ from each other and from other patches'.", "slab's_band_edges_from_the_vacuum_eV": {"r²SCAN+rVV10": {"highest_filled": -5.69, "lowest_empty": -1.4}, "HSE06-D3(BJ)": {"highest_filled": -6.39, "lowest_empty": -1.07}}}}, "precursor_on_the_clean_surfaces": {"Cu(111)": {"cell": "0.88 nm², 64 atoms before the gas, 4×4 k-points and 510 eV", "whole_molecule": {"held_by": "3 bonds between its Al and the face's Cu and 1 bond between its C and the face's Cu", "shortest_distances_Å": {"its Al to the face's Cu": 2.52, "its C to the face's Cu": 2.2}, "its_most_stretched_bond": "Al–C, by 9%", "binding_energy_eV": {"r²SCAN+rVV10": -1.1, "rev-vdW-DF2": -0.74, "optB88-vdW": -0.77, "spread": "0.36 eV (33%)"}, "vibrations": "calculated", "desorption": {"log10_prefactor_per_second_at_250_C": 17.0, "log10_rate_constant_per_second": {"r²SCAN+rVV10": [4.9, 7.2, 8.8], "rev-vdW-DF2": [9.2, 10.7, 11.7], "optB88-vdW": [8.8, 10.4, 11.5], "spread": [4.3, 3.5, 2.9]}}}, "fastest_reaction_by_r²SCAN+rVV10_at_250_C": {"equation": "AlMe₃ → C₃H₈Al* + H*, by C–H scission", "doubts": ["Some of these results are doubtful; see the notes after them."], "sort": "scission of one of its C–H bonds", "lengths_at_its_top_Å": {"C–H, parting": 1.67}, "bader_charge_of_the_gas's_atoms_at_its_end_e": -0.49, "barrier_eV": {"r²SCAN+rVV10": 1.01, "rev-vdW-DF2": 1.07, "optB88-vdW": 1.19, "spread": "0.18 eV (18%)"}, "top_eV": {"r²SCAN+rVV10": -0.09, "rev-vdW-DF2": 0.33, "optB88-vdW": 0.42, "spread": "0.51 eV"}, "reaction_energy_eV": {"r²SCAN+rVV10": -0.92, "rev-vdW-DF2": -0.43, "optB88-vdW": -0.37, "spread": "0.55 eV (60%)"}, "vibrations": "calculated", "log10_prefactor_per_second_at_250_C": 12.5, "notes_on_the_results": {"doubts": ["By r²SCAN+rVV10 at 250 °C its H could return within a second, so its rate holds only if that H is carried off."]}}, "log10_rate_of_the_fastest_reaction_per_site_per_second": {"r²SCAN+rVV10": [1.7, 1.4, 1.2], "rev-vdW-DF2": [-3.1, -2.6, -2.2], "optB88-vdW": [-4.2, -3.5, -3.0], "spread": [5.9, 4.9, 4.2]}, "other_reactions": [{"equation": "AlMe₃ → AlMe₂* + Me*", "doubts": ["Some of these results are doubtful; see the notes after them."], "r²SCAN+rVV10": {"top_eV": -0.92, "reaction_energy_eV": -1.12}, "notes_on_the_results": {"doubts": ["At 250 °C its product mostly falls back.", "Another proposed path, which might be lower, came to nothing in DFT."]}}]}, "HfO₂": {"cell": "1.19 nm², 105 atoms before the gas, 1×1 k-points and 540 eV", "whole_molecule": {"held_by": "1 bond between its Al and the face's O and 1 bond between its C and the face's Hf", "shortest_distances_Å": {"its Al to the face's O": 1.88, "its C to the face's Hf": 2.78}, "its_most_stretched_bond": "Al–C, by 4%", "bader_charge_of_the_bound_molecule_e": 0.06, "binding_energy_eV": {"r²SCAN+rVV10": -1.72, "rev-vdW-DF2": -1.37, "optB88-vdW": -1.59, "HSE06-D3(BJ)": -1.84, "ωB97M-V": -1.75, "spread": "0.47 eV (27%)"}, "vibrations": "calculated", "desorption": {"log10_prefactor_per_second_at_250_C": 19.2, "log10_rate_constant_per_second": {"r²SCAN+rVV10": [0.1, 3.7, 6.2], "rev-vdW-DF2": [4.1, 7.0, 9.0], "optB88-vdW": [1.6, 5.0, 7.3], "HSE06-D3(BJ)": [-1.4, 2.5, 5.2], "ωB97M-V": [-0.3, 3.4, 5.9], "spread": [5.5, 4.5, 3.8]}}}, "fastest_reaction_by_r²SCAN+rVV10_at_250_C": {"equation": "O–H* + AlMe₃ → O–AlMe₂* + CH₄", "sort": "exchange of its Me with the face's O–H", "lengths_at_its_top_Å": {"O–H, parting": 1.23, "Al–C, parting": 2.14, "H–C, forming": 1.4, "Al–O, forming": 2.93}, "barrier_eV": {"r²SCAN+rVV10": 0.34, "rev-vdW-DF2": 0.23, "optB88-vdW": 0.36, "HSE06-D3(BJ)": 0.49, "ωB97M-V": 0.63, "spread": "0.40 eV (118%)"}, "top_eV": {"r²SCAN+rVV10": -1.37, "rev-vdW-DF2": -1.14, "optB88-vdW": -1.22, "HSE06-D3(BJ)": -1.35, "ωB97M-V": -1.12, "spread": "0.25 eV (18%)"}, "reaction_energy_with_the_by_product_in_the_gas_eV": {"r²SCAN+rVV10": -3.23, "rev-vdW-DF2": -2.94, "optB88-vdW": -3.06, "HSE06-D3(BJ)": -3.24, "ωB97M-V": -3.12, "spread": "0.30 eV (9%)"}, "desorption_barrier_of_the_by_product_eV": {"r²SCAN+rVV10": 0.21, "rev-vdW-DF2": 0.19, "optB88-vdW": 0.26, "HSE06-D3(BJ)": 0.27, "ωB97M-V": 0.23, "spread": "0.08 eV (38%)"}, "vibrations": "calculated", "log10_prefactor_per_second_at_250_C": 13.1}, "log10_rate_of_the_fastest_reaction_per_site_per_second": {"r²SCAN+rVV10": [4.5, 4.4, 4.4], "rev-vdW-DF2": [4.5, 4.4, 4.4], "optB88-vdW": [4.5, 4.4, 4.4], "HSE06-D3(BJ)": [4.5, 4.4, 4.4], "ωB97M-V": [4.5, 4.4, 4.4], "spread": [0.0, 0.0, 0.0]}, "other_reactions": [{"equation": "AlMe₃ → AlMe₂* + Me*", "r²SCAN+rVV10": {"top_eV": -1.1, "reaction_energy_eV": -1.78}, "notes_on_the_results": {"doubts": ["At 250 °C its product mostly falls back."]}}]}}, "comparison": {"about": "These are calculated steps on ideal slabs, and no forecast of whether or where a film grows, even where the methods agree. A rule that we built on such steps called 22 of 50 published cases of selective deposition rightly (44%), where always saying “no selectivity” gets 25. What follows comes from the same states as the rates above. The precursor's uptake is how often an empty site gains it for at least a second. Where the bound molecule stays that long, every collision is assumed to count, less any that a calculated saddle before that state turns back. Otherwise it's the collisions times the chance of its likeliest reaction that leaves its central atom there. It has a range where a product can fall back or carry that atom off, or where the whole molecule, if it ignored its neighbours, would fill most sites but leaves within a second, as the further step that uses that state up takes a second or no time. Where r²SCAN+rVV10 has a by-product leave within that second, its calculated exit is the further step, and gives no range.", "log10_of_the_precursor's_uptake_on_Cu(111)_over_that_on_HfO₂": {"r²SCAN+rVV10": ["-2.6 to 0.0", "-3.0 to 0.0", "-3.2 to 0.0"], "rev-vdW-DF2": ["-7.6 to 0.0", "-7.1 to -0.1", "-6.6 to -0.5"], "optB88-vdW": ["-8.7 to 0.0", "-7.9 to -0.2", "-7.4 to -0.5"], "spread": [6.1, 4.9, 4.2]}, "at_250_C": "By r²SCAN+rVV10, on Cu(111) the precursor is taken up by reacting (AlMe₃ → C₃H₈Al* + H*, by C–H scission), at about 10^1 s⁻¹, or at about 10^4 s⁻¹ if the product of another path (AlMe₃ → AlMe₂* + Me*), which can fall back, is used up at once. On Cu(111) that holds only if the H that it loses doesn't return. On HfO₂ the precursor is taken up by reacting (O–H* + AlMe₃ → O–AlMe₂* + CH₄), at about 10^4 s⁻¹. Its calculated uptake is left undecided between the two by all 3 methods. It's over 1 s⁻¹ on both by r²SCAN+rVV10."}, "run_times": {"about": "Measured hours of all the calculations that this pair draws on, most of which other records share. A card is a GPU.", "programs": ["dft", "dft", "PET-MAD-S 1.6.0", "simple-dftd3 1.7"], "r²SCAN+rVV10": {"core_hours": 399.63}, "rev-vdW-DF2": {"core_hours": 31.27}, "optB88-vdW": {"core_hours": 24.16}, "HSE06-D3(BJ)": {"core_hours": 13.77, "card_hours": 0.03}, "ωB97M-V": {"core_hours": 48.19, "card_hours": 0.05}, "searches, and other runs": {"core_hours": 130.05, "card_hours": 0.06}}}